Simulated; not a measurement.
{"material": "amorphous Y₄₃Si₃₇Mg₂₀ oxide", "family": "silicate, aluminate and oxynitride glasses", "design": {"Al": 0, "Mg": 20, "Sr": 0, "La": 0, "Y": 43, "Sc": 0, "Ta": 0, "Ti": 0, "nitrogen": 0}, "nominal_atomic_percent": {"Y": 16.63, "Si": 14.31, "Mg": 7.74, "O": 61.31}, "method": "A learned potential (a NEP fitted to r²SCAN) cooled 16 melts of about 398 atoms from 3736 K at 7 K/ps in LAMMPS. Anions were kept from pairing in the melts, and any percentage of N in the name is of the anions. The densities and neighbours are the potential's, at 300 K, over the 16 that stayed amorphous. The mean coordination counts the anions around a cation, which lie within 2.7 Å of Mg, 2.1 Å of Si and 3 Å of Y. The neighbours are counted in the same way. The rest are means over small cells, which the potential quenched faster. r²SCAN in the DFT code relaxed the atoms without spin, in a cell whose volume the potential had set, and HSE06 was run on the result. A gap lies between a cell's highest filled and lowest empty levels at Γ, so tail and defect states count. The formation energy is from the elements' crystals and O₂ and N₂ molecules, with no correction. The quench is many orders of magnitude faster than any real melt's, and the glass has no hydrogen or pores, so a deposited film may be denser or lighter. This composition may crystallise or unmix when it is really melted.", "check_against_measurements": {"summary": "This method's density was compared with 56 measurements on bulk silicate, aluminate and oxynitride glasses, of which 23 were new after the potential's last refit. It was 4% low on average and 11% low at worst, in the only glass with Ta, and a change between two glasses was off by 3.7% (root mean square). Only one glass had Ti, and every one with nitrogen also had Mg, Sr, Sc, Y or La. The number density is the same quantity over the known mean mass, so it has the same errors. No deposited film was compared, and nor was any gap, formation energy or coordination number.", "properties": {"density": {"bar": "met", "least_change_taken_as_resolved": "8%"}, "number density": {"bar": "met", "least_change_taken_as_resolved": "8%"}}}, "density_g_per_cm3": {"mean": 3.893, "standard_error": 0.006}, "atoms_per_nm3": {"mean": 76.867, "standard_error": 0.101}, "mean_coordination": {"mean": 5.368, "standard_error": 0.011}, "formation_energy_ev_per_atom": {"mean": -3.324, "standard_error": 0.01}, "r2scan_gap_ev": {"mean": 4.55, "standard_error": 0.066}, "hse06_gap_ev": {"mean": 5.581, "standard_error": 0.069}, "each_glass_density_g_per_cm3": [3.859, 3.905, 3.893, 3.852, 3.895, 3.953, 3.877, 3.876, 3.913, 3.888, 3.869, 3.914, 3.893, 3.92, 3.901, 3.873], "neighbours": {"Mg": {"O": {"number": 4.957, "distance_angstrom": 2.089}}, "Si": {"O": {"number": 4.001, "distance_angstrom": 1.638}}, "Y": {"O": {"number": 6.735, "distance_angstrom": 2.375}}}, "small_cells": {"asked": 6, "relaxed": 6, "with_hse06": 6, "whose_relaxation_ended_early": 0, "with_crystalline_order": 0}, "run_times": ["a learned potential's quench at 7 K/ps in LAMMPS, 4 melts to a run, 4 runs (398 atoms): 2,809 to 4,718 s each on 4 vCPUs (AMD EPYC, Intel Xeon).", "a learned potential's quench of 6 small cells in LAMMPS (83 atoms): 257 s on 4 vCPUs (AMD EPYC).", "r²SCAN relaxation, 6 runs (78 to 83 atoms): 19 to 71 s each on 16 vCPUs (AMD EPYC).", "r²SCAN single point, 6 runs (78 to 83 atoms): 5 to 14 s each on 16 vCPUs (AMD EPYC, Intel Xeon).", "HSE06 single point, 6 runs (78 to 83 atoms): 12 to 22 s each on 16 vCPUs (AMD EPYC, Intel Xeon)."]}